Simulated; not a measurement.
{"film": "amorphous InGaZnO₄", "defect": "one H in an oxygen vacancy", "method": "Plane-wave PAW DFT in VASP 6.6.1, with the potentials In_d, Ga_d_GW, Zn, O and H, at 450 eV, in a periodic amorphous cell of about 72 metal atoms, made self-consistent at the one k-point (¼, ¼, ¼). Each run begins with a rough one in PBEsol, which in a charged cell gives a BRMIX warning, as it starts from neutral atoms. Every run is a single point at a structure that r²SCAN relaxed in our DFT code, in a cell that a learned potential had quenched. A defect's structure is a minimum from a search about one site. It needn't be the lowest there, nor its charge the stable one. The cell has one defect for about 100 O, and a uniform background cancels any charge. Its O are matched to the perfect film's by the least movement, which also names any vacant site, and a distance from the defect is from the nearest of that site and its H. r²SCAN and LAK are meta-GGAs, and HSE06 is a screened hybrid. A shift is a core electron's binding energy, as XPS sees it, less its element's mean in the perfect cell. An initial-state shift has no hole, and is that of the depth of r²SCAN's 1s level, for the metals too. A shift with the hole comes from the cost in total energy of taking an electron from one atom's O 1s, In 3d, Ga 2p or Zn 2p shell and out of the cell, while the valence electrons relax, without spin, and the atoms and the other core electrons are held. That cost less the 1s level's depth is set against its mean over eight O, or two atoms of that metal, drawn at random from the perfect cell, and the difference is added to the initial-state shift. A defect's cell is aligned with the perfect one on the levels of the half of the atoms that lie furthest from the defect. The atoms described are any hydroxyl's O, the nearest metal to any H on metal and, where electrons are trapped, the nearby metal or pair of metals whose spheres gain most s electrons in r²SCAN. Beside an H, those must also match the metals that hold the electrons in our DFT code. If that leaves no O or no metal, the most changed one is added, which is that within 4 Å whose 1s level the defect moves most, up or down. In, Ga and Zn count as bonded to O within 2.65, 2.35 and 2.5 Å, and to H within 2.45, 2.2 and 2.25, and H to O within 1.3.", "film's_making": "The film is modelled by 8 cubic, periodic and stoichiometric cells of 168 atoms, with no surface and no hydrogen of their own. A learned potential cooled each from a melt, at 10 K/ps from 1,900 to 700 K, at no pressure. r²SCAN relaxed the cells to zero pressure, though a cube keeps a shear stress of about 1 GPa, and aged them: it put a vacancy (neutral, and +2) or a proton at each O, or a hydride beside each metal atom, relaxed, undid that and relaxed again, and kept any form that was over 0.04 eV lower with no O–O or metal–metal bond. A wider search can still find lower ones. A sputtered or ALD film isn't made so, and its structure may differ.", "known_errors": "An initial-state shift can have the wrong sign beside a defect: in our first 450 or so defects, r²SCAN's hole added 0.4 to 1.0 eV at a hydroxyl, and took 0.3 to 1.0 eV from a metal with trapped electrons, 0.2 ± 0.1 from a hydride's metal and 0.1 ± 0.2 from an O beside a vacancy. Beside a charged defect that was alone, with no free carriers, the shifts would be roughly 0.2 eV higher for each positive charge and lower for each negative one, which can be 100% of them, and that isn't added. The few drawn atoms leave the zero of the shifts with a hole unsure by about 0.04 eV, or 8% of a shift of 0.5 eV. In five defects' cells, a cutoff of 600 eV or four k-points moved r²SCAN's shifts by at most 0.01 eV, or 2% of their mean size. Between gases, such shifts were within about 5% of those of PySCF with all electrons, though each metal had only two or three gases. No larger cell was tried, and no second code has repeated a film.", "lab_check": "Against hydroxyls' measured O 1s shifts in eight crystalline hydroxides and oxyhydroxides, r²SCAN's were 14% (0.16 eV) off on average, mostly too small, which passes our bar of 25%. LAK's and HSE06's were 12% off. In amorphous InGaZnO₄, ZnGa₂O₄ and ZnAl₂O₄, seven separations of O 1s from a metal's line, less the same in that metal's own oxide, were 92% (0.23 eV) off in r²SCAN, which misses that bar, though the sources themselves scatter by 0.1 to 0.3 eV. The shifts of metal–metal bonds in GaSe and InSe had the right sign and were 33% too small, but are too few for a test. No shift at a vacancy or a hydride was checked.", "series": "XPS shifts: single H atoms in oxygen vacancies in amorphous InGaZnO₄", "cell": {"name": "cell 6, site 73", "atoms_with_no_defect": "In24 Ga24 Zn24 O96", "side_Å": 12.75, "film's_density_g/cm³": 5.84}, "charge": "+1", "hydrogen_is": "H on metal", "metals_about_the_vacant_site_in_the_perfect_film": "In3Ga", "atoms_within_4_Å_of_the_defect_or_described_below,_by_their_numbers_in_this_cell,_xyz_in_Å": "the vacant site: 0.16 0.41 -0.18; H 167: 0.00 0.00 0.00; Ga 32: -1.58 0.26 0.66; In 12: 1.88 -0.94 -0.13; In 9: -0.49 -0.18 -2.39; O 163: -1.65 2.08 0.12; O 157: -2.27 -0.17 -1.17; In 0: 0.12 2.98 -0.68; O 133: -1.10 -0.42 2.38; O 138: 0.03 1.80 -2.45; O 154: 2.87 0.93 0.30; O 152: 1.38 -1.11 -2.20; O 149: 0.74 -2.78 0.11; O 116: 1.91 -0.96 1.99; Ga 41: 0.38 -1.33 2.96; O 144: -1.23 -2.27 -2.43; O 110: 1.07 2.22 2.79; O 108: -3.36 -0.01 1.27; O 93: 2.03 3.49 0.02; Ga 30: -2.77 -1.99 -1.46; In 2: 2.66 0.96 2.50; Zn 65: -3.14 1.67 -1.55; In 4: 0.71 -3.19 -1.91", "atoms": [{"line": "O 1s of atom 157", "is": "the most changed O within 4 Å", "neighbours_(and_how_many_O_each_metal_has)": "Ga at 1.91 Å (4 O), Ga at 2.01 Å (4 O), Zn at 2.07 Å (5 O), In at 2.16 Å (5 O)", "from_the_defect_Å": 2.56, "in_the_perfect_film": "Ga at 1.88 Å (4 O), Ga at 2.01 Å (5 O), Zn at 2.08 Å (5 O), In at 2.19 Å (6 O)", "moved_from_there_Å": 0.04, "initial-state_shift_in_r²SCAN_eV": 0.92, "of_which_the_change_from_the_perfect_film_eV": 0.39, "shift_with_the_hole_eV": {"r²SCAN": 0.85, "LAK": 0.85, "HSE06": 0.88}}, {"line": "Ga 2p of atom 32", "is": "the nearest metal to an H on metal", "neighbours": "O at 1.90, 1.91, 1.91 and 2.01 Å; H at 1.73 Å; nearest metal Zn at 3.05 Å", "from_the_defect_Å": 1.73, "in_the_perfect_film": "O at 1.91, 1.93, 1.93, 1.94 and 2.01 Å; nearest metal Zn at 3.00 Å", "moved_from_there_Å": 0.07, "initial-state_shift_in_r²SCAN_eV": 0.65, "of_which_the_change_from_the_perfect_film_eV": 0.33, "shift_with_the_hole_eV": {"r²SCAN": 0.51, "LAK": 0.51, "HSE06": 0.53}}], "other_atoms_within_4_Å": {"columns": "the atom (and its neighbours), its distance from the defect in Å, its initial-state shift in r²SCAN, and the change in that from the perfect film, in eV", "rows": ["In 12 (5 O and 1 H, was 6 O) 2.11 -0.05 0.37", "In 9 (5 O and 1 H, was 6 O) 2.37 0.41 0.38", "O 163 (InGaZn2) 2.48 0.71 0.34", "In 0 (5 O, was 6 O) 2.61 0.42 0.06", "O 133 (InGa2) 2.66 0.39 0.10", "O 138 (In3) 2.66 0.07 0.35", "O 154 (In2GaZn) 2.80 -0.33 0.16", "O 152 (In3Ga) 2.81 0.09 0.27", "O 149 (In3) 2.88 -0.48 0.08", "O 116 (In2GaZn) 2.92 0.47 0.09", "Ga 41 (4 O) 3.27 -0.08 0.02", "O 144 (In3Ga) 3.55 0.49 0.12", "O 110 (In2Zn) 3.60 -0.36 0.05", "O 108 (InGa2) 3.60 0.26 0.14", "O 93 (In2GaZn) 3.61 0.05 0.10", "Ga 30 (4 O) 3.71 0.29 0.12", "In 2 (6 O) 3.71 -0.05 0.03", "Zn 65 (5 O) 3.78 0.43 0.26", "In 4 (6 O) 3.79 -0.25 0.05"]}, "initial-state_shifts_in_r²SCAN_of_the_cell's_95_O": {"mean_change_from_the_perfect_film_of_the_12_within_4_Å_eV": 0.18, "greatest_eV": {"here": 0.92, "at_the_same_sites_in_the_perfect_film": 0.78}, "number_over_+0.8_eV": {"here": 1, "at_the_same_sites_in_the_perfect_film": 0}}, "rough_addition_to_the_shifts_beside_the_defect_if_it_were_alone,_with_no_background_or_free_carriers,_as_a_point_charge_in_the_film's_calculated_static_permittivity_eV": 0.2, "mean_seconds_for_one_hole_on_16_vCPUs,_with_the_last_two_starting_from_r²SCAN's_orbitals": {"the start in PBEsol": 236, "r²SCAN": 441, "LAK": 474, "HSE06": 2584}, "run_times": ["r²SCAN ground state, with core levels and field gradients, in VASP, 2 runs (168 atoms): 497 to 686 s each on 16 vCPUs (AMD EPYC, Intel Xeon).", "single points with a core hole in r²SCAN, then LAK, then HSE06, in VASP, 2 runs (168 atoms): 3,654 to 3,819 s each on 16 vCPUs (AMD EPYC).", "LAK ground state, with core levels and field gradients, in VASP (168 atoms): 1,008 s on 16 vCPUs (Intel Xeon).", "HSE06 ground state, with core levels and field gradients, in VASP (168 atoms): 3,043 s on 16 vCPUs (AMD EPYC)."]}